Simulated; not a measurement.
{"material": "amorphous Ti₀.₆Ga₀.₄O₁.₁N₀.₄₇ on GaN", "family": "amorphous insulators on GaN and silicon carbide", "design": {"channel": "GaN", "host": "Ti", "guest": "Ga", "share": 0.4, "nitrogen": 0.3}, "what": "one periodic stack of amorphous Ti₀.₆Ga₀.₄O₁.₁N₀.₄₇ and GaN(0001), with two interfaces", "formula": "Ga139Ti29H18N145O58", "method": "Quenched from the melt with the learned potential PET-MAD, and partly relaxed in r²SCAN with the channel's inner planes held. The barriers use this stack's line-up, HSE06 edges for the channel, and dielectric-dependent PBE0 edges for the vibrating glass. The channel is two mirrored halves, whose backs are capped with hydrogen and face each other across a gap.", "check_against_measurements": {"summary": "Barriers for holes were compared with 18 photoemission values from three groups, mostly of simple oxides on GaN. A change of insulator within one group's values was 0.63 eV off, against 1.03 eV for predicting no change, but among the metal oxides alone it was hardly better than predicting no change. Barriers for electrons failed the same check (1.6 eV off, no better than no change), and oxynitrides, the interface's own dipole and the other properties are unchecked.", "properties": {"barrier for holes": {"bar": "missed, with an error in a change of 0.63 eV, where 0.5 was allowed and predicting no change gives 1.03", "least_change_taken_as_resolved": "0.65 eV"}}, "failed": {"barrier for electrons": "an error in a change of 1.63 eV, against a bar of 0.50 and 1.60 for predicting no change"}}, "known_limit": "Against 12 measured cases on GaN and SiC, ten of this method's conduction edges were within about 0.8 eV, as often high as low. MgO's was about 3 eV too low, and that of an oxide of Al and Ti 1.5 eV too high. So a change in the barrier for electrons between insulators was no better than predicting none.", "caveats": ["By our own rule, a cell is partly crystallised if its cations' strongest Bragg peak is over half a perfect crystal's. Glassy ones have 0.15 to 0.4 of it, and some lie between.", "The hybrid's gaps of these glasses can miss those of real films by about 2 eV either way. Silica's is 9.9 eV against a measured 8.9 (Afanas'ev and Stesmans, 2000), and MgO's barriers on GaN are 2.3 eV for holes and 0.1 for electrons, against a measured 1.2 and 2.8 (Supardan and colleagues, 2019)."], "against_photoemission": "This very pair wasn't compared. In the check's TiO₂ on GaN, the insulator's conduction edge over the channel's valence edge is 0.53 eV above one group's measured value, and the barrier for holes is 0.34 eV above one group's measured value. Nitrogen moves the valence edge, and this design may miss by another amount.", "quench_ps": 13.8, "partly_crystallised": false, "strongest_bragg_peak_of_the_cations": 0.197, "barriers_ev": {"electrons": 0.324, "holes": 0.162}, "r2scan_gap_at_one_k_point_ev": 1.794, "largest_force_left_ev_angstrom": 0.113, "structure_from_learned_potential": {"lattice_angstrom": [[9.567, 5.524, 0.0], [-9.567, 5.524, 0.0], [0.0, 0.0, 46.389]], "sites_fractional": [["Ga", 0.0039, 0.5026, 0.6073], ["Ga", 0.1689, 0.8297, 0.6056], ["Ga", 0.9922, 0.996, 0.6001], ["Ga", 0.1594, 0.3278, 0.6049], ["Ga", 0.3307, 0.663, 0.6053], ["Ga", 0.3269, 0.1642, 0.604], ["Ga", 0.4944, 0.4986, 0.6037], ["Ga", 0.6647, 0.8316, 0.6038], ["Ga", 0.5006, 0.004, 0.6052], ["Ga", 0.6626, 0.3349, 0.605], ["Ga", 0.8355, 0.6664, 0.6074], ["Ga", 0.8323, 0.1706, 0.6048], ["N", 0.1669, 0.6646, 0.5905], ["N", 0.3328, 0.0002, 0.591], ["N", 0.1623, 0.1649, 0.5899], ["N", 0.3275, 0.4957, 0.5908], ["N", 0.4969, 0.8334, 0.5925], ["N", 0.494, 0.3312, 0.5908], ["N", 0.6663, 0.6635, 0.5912], ["N", 0.826, 0.0021, 0.5897], ["N", 0.6656, 0.1689, 0.591], ["N", 0.8346, 0.5003, 0.5922], ["N", 0.0008, 0.8297, 0.5913], ["N", 0.9983, 0.3347, 0.5912], ["Ga", 0.1663, 0.6659, 0.549], ["Ga", 0.3331, 0.9997, 0.549], ["Ga", 0.1671, 0.1675, 0.5481], ["Ga", 0.3324, 0.4995, 0.5488], ["Ga", 0.4991, 0.8333, 0.5493], ["Ga", 0.4994, 0.3329, 0.5487], ["Ga", 0.6674, 0.6659, 0.5491], ["Ga", 0.8316, 0.0008, 0.548], ["Ga", 0.6666, 0.1671, 0.549], ["Ga", 0.8343, 0.5004, 0.5498], ["Ga", 0.0002, 0.8312, 0.5489], ["Ga", 0.9999, 0.3342, 0.5491], ["N", 0.0, 0.5, 0.535], ["N", 0.1667, 0.8333, 0.535], ["N", 0.0, 0.0, 0.535], ["N", 0.1667, 0.3333, 0.535], ["N", 0.3333, 0.6667, 0.535], ["N", 0.3333, 0.1667, 0.535], ["N", 0.5, 0.5, 0.535], ["N", 0.6667, 0.8333, 0.535], ["N", 0.5, 0.0, 0.535], ["N", 0.6667, 0.3333, 0.535], ["N", 0.8333, 0.6667, 0.535], ["N", 0.8333, 0.1667, 0.535], ["Ga", 0.0, 0.5, 0.4929], ["Ga", 0.1667, 0.8333, 0.4929], ["Ga", 0.0, 0.0, 0.4929], ["Ga", 0.1667, 0.3333, 0.4929], ["Ga", 0.3333, 0.6667, 0.4929], ["Ga", 0.3333, 0.1667, 0.4929], ["Ga", 0.5, 0.5, 0.4929], ["Ga", 0.6667, 0.8333, 0.4929], ["Ga", 0.5, 0.0, 0.4929], ["Ga", 0.6667, 0.3333, 0.4929], ["Ga", 0.8333, 0.6667, 0.4929], ["Ga", 0.8333, 0.1667, 0.4929], ["N", 0.1667, 0.6667, 0.4791], ["N", 0.3333, 1.0, 0.4791], ["N", 0.1667, 0.1667, 0.4791], ["N", 0.3333, 0.5, 0.4791], ["N", 0.5, 0.8333, 0.4791], ["N", 0.5, 0.3333, 0.4791], ["N", 0.6667, 0.6667, 0.4791], ["N", 0.8333, 1.0, 0.4791], ["N", 0.6667, 0.1667, 0.4791], ["N", 0.8333, 0.5, 0.4791], ["N", 0.0, 0.8333, 0.4791], ["N", 1.0, 0.3333, 0.4791], ["Ga", 0.1667, 0.6667, 0.4369], ["Ga", 0.3333, 1.0, 0.4369], ["Ga", 0.1667, 0.1667, 0.4369], ["Ga", 0.3333, 0.5, 0.4369], ["Ga", 0.5, 0.8333, 0.4369], ["Ga", 0.5, 0.3333, 0.4369], ["Ga", 0.6667, 0.6667, 0.4369], ["Ga", 0.8333, 1.0, 0.4369], ["Ga", 0.6667, 0.1667, 0.4369], ["Ga", 0.8333, 0.5, 0.4369], ["Ga", 0.0, 0.8333, 0.4369], ["Ga", 1.0, 0.3333, 0.4369], ["N", 0.0, 0.5, 0.4231], ["N", 0.1667, 0.8333, 0.4231], ["N", 0.0, 0.0, 0.4231], ["N", 0.1667, 0.3333, 0.4231], ["N", 0.3333, 0.6667, 0.4231], ["N", 0.3333, 0.1667, 0.4231], ["N", 0.5, 0.5, 0.4231], ["N", 0.6667, 0.8333, 0.4231], ["N", 0.5, 0.0, 0.4231], ["N", 0.6667, 0.3333, 0.4231], ["N", 0.8333, 0.6667, 0.4231], ["N", 0.8333, 0.1667, 0.4231], ["Ga", 0.0, 0.5, 0.3809], ["Ga", 0.1667, 0.8333, 0.3809], ["Ga", 0.0, 0.0, 0.3809], ["Ga", 0.1667, 0.3333, 0.3809], ["Ga", 0.3333, 0.6667, 0.3809], ["Ga", 0.3333, 0.1667, 0.3809], ["Ga", 0.5, 0.5, 0.3809], ["Ga", 0.6667, 0.8333, 0.3809], ["Ga", 0.5, 0.0, 0.3809], ["Ga", 0.6667, 0.3333, 0.3809], ["Ga", 0.8333, 0.6667, 0.3809], ["Ga", 0.8333, 0.1667, 0.3809], ["N", 0.1667, 0.6667, 0.3671], ["N", 0.3333, 1.0, 0.3671], ["N", 0.1667, 0.1667, 0.3671], ["N", 0.3333, 0.5, 0.3671], ["N", 0.5, 0.8333, 0.3671], ["N", 0.5, 0.3333, 0.3671], ["N", 0.6667, 0.6667, 0.3671], ["N", 0.8333, 1.0, 0.3671], ["N", 0.6667, 0.1667, 0.3671], ["N", 0.8333, 0.5, 0.3671], ["N", 0.0, 0.8333, 0.3671], ["N", 1.0, 0.3333, 0.3671], ["H", 0.3333, 1.0, 0.3451], ["H", 0.1667, 0.1667, 0.3451], ["H", 0.3333, 0.5, 0.3451], ["H", 0.5, 0.8333, 0.3451], ["H", 0.6667, 0.6667, 0.3451], ["H", 0.6667, 0.1667, 0.3451], ["H", 0.8333, 0.5, 0.3451], ["H", 0.0, 0.8333, 0.3451], ["H", 1.0, 0.3333, 0.3451], ["Ga", 0.9975, 0.5051, 0.998], ["Ga", 0.1677, 0.8374, 0.9983], ["Ga", 0.9982, 0.0005, 0.999], ["Ga", 0.1603, 0.3357, 0.0017], ["Ga", 0.329, 0.6679, 0.0014], ["Ga", 0.3298, 0.1693, 0.0019], ["Ga", 0.4943, 0.4968, 0.003], ["Ga", 0.6643, 0.8306, 0.001], ["Ga", 0.4991, 0.0035, 0.9991], ["Ga", 0.6682, 0.3333, 0.9994], ["Ga", 0.828, 0.6636, 0.9995], ["Ga", 0.8286, 0.1633, 0.0014], ["N", 0.1631, 0.6693, 0.0138], ["N", 0.332, 0.0019, 0.0136], ["N", 0.1625, 0.1689, 0.0141], ["N", 0.3288, 0.5015, 0.0149], ["N", 0.4986, 0.836, 0.0136], ["N", 0.5009, 0.3319, 0.0143], ["N", 0.6637, 0.6648, 0.0146], ["N", 0.8309, 0.9979, 0.0145], ["N", 0.663, 0.1654, 0.0144], ["N", 0.8312, 0.5008, 0.0139], ["N", 0.9982, 0.8317, 0.0121], ["N", 0.9916, 0.3355, 0.0137], ["Ga", 0.1656, 0.6669, 0.0557], ["Ga", 0.3333, 0.9995, 0.0558], ["Ga", 0.1657, 0.1666, 0.0561], ["Ga", 0.3327, 0.5005, 0.0567], ["Ga", 0.5002, 0.8342, 0.0558], ["Ga", 0.501, 0.3329, 0.0563], ["Ga", 0.6673, 0.6669, 0.0564], ["Ga", 0.8333, 0.9997, 0.0561], ["Ga", 0.666, 0.1665, 0.0561], ["Ga", 0.8335, 0.5001, 0.0556], ["Ga", 1.0, 0.8328, 0.0551], ["Ga", 0.9983, 0.3342, 0.0559], ["N", 0.0, 0.5, 0.0698], ["N", 0.1667, 0.8333, 0.0698], ["N", 0.0, 0.0, 0.0698], ["N", 0.1667, 0.3333, 0.0698], ["N", 0.3333, 0.6667, 0.0698], ["N", 0.3333, 0.1667, 0.0698], ["N", 0.5, 0.5, 0.0698], ["N", 0.6667, 0.8333, 0.0698], ["N", 0.5, 0.0, 0.0698], ["N", 0.6667, 0.3333, 0.0698], ["N", 0.8333, 0.6667, 0.0698], ["N", 0.8333, 0.1667, 0.0698], ["Ga", 0.0, 0.5, 0.112], ["Ga", 0.1667, 0.8333, 0.112], ["Ga", 0.0, 0.0, 0.112], ["Ga", 0.1667, 0.3333, 0.112], ["Ga", 0.3333, 0.6667, 0.112], ["Ga", 0.3333, 0.1667, 0.112], ["Ga", 0.5, 0.5, 0.112], ["Ga", 0.6667, 0.8333, 0.112], ["Ga", 0.5, 0.0, 0.112], ["Ga", 0.6667, 0.3333, 0.112], ["Ga", 0.8333, 0.6667, 0.112], ["Ga", 0.8333, 0.1667, 0.112], ["N", 0.1667, 0.6667, 0.1258], ["N", 0.3333, 1.0, 0.1258], ["N", 0.1667, 0.1667, 0.1258], ["N", 0.3333, 0.5, 0.1258], ["N", 0.5, 0.8333, 0.1258], ["N", 0.5, 0.3333, 0.1258], ["N", 0.6667, 0.6667, 0.1258], ["N", 0.8333, 1.0, 0.1258], ["N", 0.6667, 0.1667, 0.1258], ["N", 0.8333, 0.5, 0.1258], ["N", 0.0, 0.8333, 0.1258], ["N", 1.0, 0.3333, 0.1258], ["Ga", 0.1667, 0.6667, 0.168], ["Ga", 0.3333, 1.0, 0.168], ["Ga", 0.1667, 0.1667, 0.168], ["Ga", 0.3333, 0.5, 0.168], ["Ga", 0.5, 0.8333, 0.168], ["Ga", 0.5, 0.3333, 0.168], ["Ga", 0.6667, 0.6667, 0.168], ["Ga", 0.8333, 1.0, 0.168], ["Ga", 0.6667, 0.1667, 0.168], ["Ga", 0.8333, 0.5, 0.168], ["Ga", 0.0, 0.8333, 0.168], ["Ga", 1.0, 0.3333, 0.168], ["N", 0.0, 0.5, 0.1818], ["N", 0.1667, 0.8333, 0.1818], ["N", 0.0, 0.0, 0.1818], ["N", 0.1667, 0.3333, 0.1818], ["N", 0.3333, 0.6667, 0.1818], ["N", 0.3333, 0.1667, 0.1818], ["N", 0.5, 0.5, 0.1818], ["N", 0.6667, 0.8333, 0.1818], ["N", 0.5, 0.0, 0.1818], ["N", 0.6667, 0.3333, 0.1818], ["N", 0.8333, 0.6667, 0.1818], ["N", 0.8333, 0.1667, 0.1818], ["Ga", 0.0, 0.5, 0.2239], ["Ga", 0.1667, 0.8333, 0.2239], ["Ga", 0.0, 0.0, 0.2239], ["Ga", 0.1667, 0.3333, 0.2239], ["Ga", 0.3333, 0.6667, 0.2239], ["Ga", 0.3333, 0.1667, 0.2239], ["Ga", 0.5, 0.5, 0.2239], ["Ga", 0.6667, 0.8333, 0.2239], ["Ga", 0.5, 0.0, 0.2239], ["Ga", 0.6667, 0.3333, 0.2239], ["Ga", 0.8333, 0.6667, 0.2239], ["Ga", 0.8333, 0.1667, 0.2239], ["N", 0.1667, 0.6667, 0.2377], ["N", 0.3333, 1.0, 0.2377], ["N", 0.1667, 0.1667, 0.2377], ["N", 0.3333, 0.5, 0.2377], ["N", 0.5, 0.8333, 0.2377], ["N", 0.5, 0.3333, 0.2377], ["N", 0.6667, 0.6667, 0.2377], ["N", 0.8333, 1.0, 0.2377], ["N", 0.6667, 0.1667, 0.2377], ["N", 0.8333, 0.5, 0.2377], ["N", 0.0, 0.8333, 0.2377], ["N", 1.0, 0.3333, 0.2377], ["H", 0.3333, 1.0, 0.2597], ["H", 0.1667, 0.1667, 0.2597], ["H", 0.3333, 0.5, 0.2597], ["H", 0.5, 0.8333, 0.2597], ["H", 0.6667, 0.6667, 0.2597], ["H", 0.6667, 0.1667, 0.2597], ["H", 0.8333, 0.5, 0.2597], ["H", 0.0, 0.8333, 0.2597], ["H", 1.0, 0.3333, 0.2597], ["N", 0.207, 0.7762, 0.8481], ["O", 0.8837, 0.0418, 0.7539], ["Ga", 0.9253, 0.5784, 0.6705], ["O", 0.673, 0.4111, 0.7441], ["Ga", 0.7213, 0.8714, 0.7627], ["Ga", 0.827, 0.4994, 0.9412], ["Ti", 0.6894, 0.1775, 0.9398], ["O", 0.7966, 0.119, 0.9614], ["O", 0.4167, 0.919, 0.8011], ["O", 0.2837, 0.1276, 0.644], ["Ti", 0.2874, 0.4351, 0.7265], ["Ti", 0.7651, 0.7173, 0.8212], ["N", 0.4026, 0.8318, 0.6946], ["Ga", 0.8278, 0.9761, 0.9455], ["Ti", 0.0624, 0.8282, 0.7747], ["O", 0.7632, 0.196, 0.751], ["Ti", 0.831, 0.4667, 0.8623], ["Ti", 0.2154, 0.9216, 0.8712], ["N", 0.0672, 0.6902, 0.6998], ["Ga", 0.6365, 0.6445, 0.9436], ["O", 0.459, 0.2721, 0.8037], ["Ti", 0.6742, 0.218, 0.6646], ["Ti", 0.0922, 0.6039, 0.7354], ["N", 0.5553, 0.8818, 0.7503], ["Ti", 0.4775, 0.4211, 0.8266], ["Ti", 0.2006, 0.4336, 0.7882], ["O", 0.676, 0.5443, 0.6969], ["N", 0.0136, 0.3425, 0.7976], ["N", 0.7034, 0.3257, 0.9591], ["Ga", 0.3692, 0.7586, 0.7652], ["Ga", 0.0966, 0.8756, 0.7055], ["O", 0.3231, 0.1747, 0.9618], ["O", 0.556, 0.5999, 0.8573], ["O", 0.9553, 0.2056, 0.6993], ["O", 0.5483, 0.3658, 0.8627], ["O", 0.2083, 0.8702, 0.9574], ["O", 0.6832, 0.8223, 0.6428], ["Ti", 0.3748, 0.0662, 0.8047], ["Ga", 0.4972, 0.829, 0.9458], ["O", 0.9295, 0.2863, 0.9158], ["O", 0.329, 0.6295, 0.6454], ["O", 0.2726, 0.837, 0.7461], ["Ga", 0.8573, 0.2528, 0.8207], ["N", 0.6407, 0.341, 0.6457], ["Ti", 0.71, 0.9585, 0.8311], ["O", 0.3145, 0.4065, 0.8152], ["O", 0.367, 0.0797, 0.8484], ["O", 0.0367, 0.6546, 0.7675], ["N", 0.0286, 0.9877, 0.6896], ["O", 0.5133, 0.0494, 0.6454], ["N", 0.4582, 0.2307, 0.9164], ["N", 0.655, 0.8146, 0.9592], ["O", 0.847, 0.0081, 0.9058], ["O", 0.8603, 0.1331, 0.851], ["O", 0.6218, 0.549, 0.8064], ["Ti", 0.9841, 0.3443, 0.6705], ["Ti", 0.3013, 0.451, 0.6644], ["Ga", 0.6413, 0.5023, 0.659], ["N", 0.4918, 0.7935, 0.9073], ["Ti", 0.8274, 0.8472, 0.6636], ["O", 0.2368, 0.3125, 0.915], ["Ti", 0.7527, 0.3216, 0.7242], ["O", 0.1884, 0.5532, 0.9136], ["Ga", 0.9602, 0.2574, 0.7586], ["O", 0.7558, 0.3238, 0.8387], ["O", 0.1415, 0.3667, 0.9637], ["O", 0.7188, 0.7143, 0.75], ["O", 0.7627, 0.725, 0.9045], ["N", 0.1586, 0.3174, 0.7534], ["O", 0.9582, 0.4217, 0.7371], ["Ga", 0.8304, 0.1547, 0.8884], ["O", 0.3144, 0.6471, 0.7987], ["O", 0.7818, 0.6254, 0.9596], ["Ti", 0.6566, 0.5573, 0.8845], ["N", 0.5079, 0.0157, 0.9556], ["N", 0.7059, 0.0859, 0.8052], ["N", 0.8363, 0.3812, 0.687], ["O", 0.964, 0.9915, 0.639], ["Ga", 0.3358, 0.0017, 0.6588], ["O", 0.2472, 0.5785, 0.7481], ["Ti", 0.1647, 0.6879, 0.939], ["N", 0.8281, 0.6645, 0.6501], ["Ti", 0.9155, 0.0342, 0.7133], ["O", 0.3062, 0.6132, 0.858], ["N", 0.4728, 0.1153, 0.764], ["O", 0.9862, 0.999, 0.9603], ["Ti", 0.6078, 0.5609, 0.7303], ["N", 0.0379, 0.5218, 0.6483], ["O", 0.1238, 0.736, 0.9024], ["Ga", 0.4845, 0.6999, 0.8742], ["O", 0.3248, 0.7008, 0.962], ["N", 0.143, 0.3025, 0.6469], ["O", 0.6927, 0.8285, 0.8022], ["O", 0.0389, 0.8935, 0.7423], ["O", 0.7738, 0.4737, 0.9012], ["N", 0.6509, 0.1416, 0.8958], ["Ti", 0.2242, 0.6914, 0.6682], ["N", 0.7473, 0.8907, 0.6984], ["Ga", 0.5533, 0.8086, 0.7071], ["Ti", 0.6061, 0.0593, 0.7714], ["Ti", 0.4104, 0.9654, 0.7194], ["O", 0.1986, 0.9808, 0.7963], ["O", 0.294, 0.0075, 0.6985], ["O", 0.8034, 0.8616, 0.8496], ["Ti", 0.5015, 0.189, 0.8812], ["O", 0.0709, 0.9445, 0.8799], ["O", 0.001, 0.4833, 0.8637], ["O", 0.1869, 0.4901, 0.6919], ["O", 0.5983, 0.1608, 0.7038], ["Ti", 0.1156, 0.3716, 0.9268], ["N", 0.5341, 0.8746, 0.8507], ["O", 0.3109, 0.348, 0.6944], ["Ti", 0.1621, 0.6262, 0.8762], ["O", 0.8087, 0.6152, 0.8522], ["N", 0.0072, 0.5618, 0.9578], ["O", 0.5319, 0.5078, 0.9142], ["Ti", 0.3877, 0.3335, 0.9348], ["O", 0.8301, 0.2099, 0.6453], ["O", 0.4789, 0.6165, 0.7159], ["N", 0.3611, 0.9826, 0.8994], ["O", 0.4388, 0.4136, 0.7486], ["O", 0.4778, 0.4897, 0.6445], ["N", 0.2134, 0.822, 0.6451], ["Ga", 0.1237, 0.125, 0.6601], ["Ti", 0.3528, 0.7714, 0.8293], ["Ga", 0.8884, 0.8886, 0.8849], ["O", 0.9155, 0.7805, 0.8], ["Ga", 0.5137, 0.9483, 0.8879], ["O", 0.4786, 0.4856, 0.9636], ["Ti", 0.3592, 0.0428, 0.9384], ["Ga", 0.5012, 0.2977, 0.7632]]}, "structure_after_r2scan": {"lattice_angstrom": [[9.567, 5.524, 0.0], [-9.567, 5.524, 0.0], [0.0, 0.0, 46.389]], "sites_fractional": [["Ga", 0.0054, 0.5035, 0.6069], ["Ga", 0.172, 0.8305, 0.6059], ["Ga", 0.9947, 0.9966, 0.6006], ["Ga", 0.1622, 0.3288, 0.6049], ["Ga", 0.3328, 0.6639, 0.6052], ["Ga", 0.329, 0.1645, 0.604], ["Ga", 0.4966, 0.4993, 0.604], ["Ga", 0.6674, 0.832, 0.6038], ["Ga", 0.5035, 0.0052, 0.6054], ["Ga", 0.6645, 0.3352, 0.605], ["Ga", 0.8378, 0.6666, 0.6073], ["Ga", 0.8343, 0.172, 0.605], ["N", 0.1696, 0.6658, 0.5904], ["N", 0.3355, 0.0011, 0.591], ["N", 0.1642, 0.1652, 0.59], ["N", 0.3302, 0.4967, 0.5908], ["N", 0.4996, 0.8344, 0.5925], ["N", 0.4955, 0.3318, 0.5909], ["N", 0.6683, 0.6638, 0.5912], ["N", 0.8288, 0.0031, 0.59], ["N", 0.6678, 0.1698, 0.5909], ["N", 0.836, 0.5006, 0.5919], ["N", 0.0032, 0.8306, 0.5914], ["N", 0.0007, 0.3353, 0.5911], ["Ga", 0.1667, 0.6662, 0.549], ["Ga", 0.3334, 0.9998, 0.5491], ["Ga", 0.1672, 0.1675, 0.5483], ["Ga", 0.3327, 0.4995, 0.5489], ["Ga", 0.4995, 0.8336, 0.5495], ["Ga", 0.4996, 0.3331, 0.5489], ["Ga", 0.6676, 0.6659, 0.5491], ["Ga", 0.832, 0.0011, 0.5483], ["Ga", 0.6669, 0.1672, 0.549], ["Ga", 0.8344, 0.5005, 0.5498], ["Ga", 0.0005, 0.8314, 0.5491], ["Ga", 0.0002, 0.3342, 0.5492], ["N", 0.0, 0.5, 0.535], ["N", 0.1667, 0.8333, 0.535], ["N", 0.0, 0.0, 0.535], ["N", 0.1667, 0.3333, 0.535], ["N", 0.3333, 0.6667, 0.535], ["N", 0.3333, 0.1667, 0.535], ["N", 0.5, 0.5, 0.535], ["N", 0.6667, 0.8333, 0.535], ["N", 0.5, 0.0, 0.535], ["N", 0.6667, 0.3333, 0.535], ["N", 0.8333, 0.6667, 0.535], ["N", 0.8333, 0.1667, 0.535], ["Ga", 0.0, 0.5, 0.4929], ["Ga", 0.1667, 0.8333, 0.4929], ["Ga", 0.0, 0.0, 0.4929], ["Ga", 0.1667, 0.3333, 0.4929], ["Ga", 0.3333, 0.6667, 0.4929], ["Ga", 0.3333, 0.1667, 0.4929], ["Ga", 0.5, 0.5, 0.4929], ["Ga", 0.6667, 0.8333, 0.4929], ["Ga", 0.5, 0.0, 0.4929], ["Ga", 0.6667, 0.3333, 0.4929], ["Ga", 0.8333, 0.6667, 0.4929], ["Ga", 0.8333, 0.1667, 0.4929], ["N", 0.1667, 0.6667, 0.4791], ["N", 0.3333, 1.0, 0.4791], ["N", 0.1667, 0.1667, 0.4791], ["N", 0.3333, 0.5, 0.4791], ["N", 0.5, 0.8333, 0.4791], ["N", 0.5, 0.3333, 0.4791], ["N", 0.6667, 0.6667, 0.4791], ["N", 0.8333, 1.0, 0.4791], ["N", 0.6667, 0.1667, 0.4791], ["N", 0.8333, 0.5, 0.4791], ["N", 0.0, 0.8333, 0.4791], ["N", 1.0, 0.3333, 0.4791], ["Ga", 0.1667, 0.6667, 0.4369], ["Ga", 0.3333, 1.0, 0.4369], ["Ga", 0.1667, 0.1667, 0.4369], ["Ga", 0.3333, 0.5, 0.4369], ["Ga", 0.5, 0.8333, 0.4369], ["Ga", 0.5, 0.3333, 0.4369], ["Ga", 0.6667, 0.6667, 0.4369], ["Ga", 0.8333, 1.0, 0.4369], ["Ga", 0.6667, 0.1667, 0.4369], ["Ga", 0.8333, 0.5, 0.4369], ["Ga", 0.0, 0.8333, 0.4369], ["Ga", 1.0, 0.3333, 0.4369], ["N", 0.0, 0.5, 0.4231], ["N", 0.1667, 0.8333, 0.4231], ["N", 0.0, 0.0, 0.4231], ["N", 0.1667, 0.3333, 0.4231], ["N", 0.3333, 0.6667, 0.4231], ["N", 0.3333, 0.1667, 0.4231], ["N", 0.5, 0.5, 0.4231], ["N", 0.6667, 0.8333, 0.4231], ["N", 0.5, 0.0, 0.4231], ["N", 0.6667, 0.3333, 0.4231], ["N", 0.8333, 0.6667, 0.4231], ["N", 0.8333, 0.1667, 0.4231], ["Ga", 0.0, 0.5, 0.3809], ["Ga", 0.1667, 0.8333, 0.3809], ["Ga", 0.0, 0.0, 0.3809], ["Ga", 0.1667, 0.3333, 0.3809], ["Ga", 0.3333, 0.6667, 0.3809], ["Ga", 0.3333, 0.1667, 0.3809], ["Ga", 0.5, 0.5, 0.3809], ["Ga", 0.6667, 0.8333, 0.3809], ["Ga", 0.5, 0.0, 0.3809], ["Ga", 0.6667, 0.3333, 0.3809], ["Ga", 0.8333, 0.6667, 0.3809], ["Ga", 0.8333, 0.1667, 0.3809], ["N", 0.1667, 0.6667, 0.3671], ["N", 0.3333, 1.0, 0.3671], ["N", 0.1667, 0.1667, 0.3671], ["N", 0.3333, 0.5, 0.3671], ["N", 0.5, 0.8333, 0.3671], ["N", 0.5, 0.3333, 0.3671], ["N", 0.6667, 0.6667, 0.3671], ["N", 0.8333, 1.0, 0.3671], ["N", 0.6667, 0.1667, 0.3671], ["N", 0.8333, 0.5, 0.3671], ["N", 0.0, 0.8333, 0.3671], ["N", 1.0, 0.3333, 0.3671], ["H", 0.3333, 1.0, 0.3451], ["H", 0.1667, 0.1667, 0.3451], ["H", 0.3333, 0.5, 0.3451], ["H", 0.5, 0.8333, 0.3451], ["H", 0.6667, 0.6667, 0.3451], ["H", 0.6667, 0.1667, 0.3451], ["H", 0.8333, 0.5, 0.3451], ["H", 0.0, 0.8333, 0.3451], ["H", 1.0, 0.3333, 0.3451], ["Ga", 0.0018, 0.505, 0.998], ["Ga", 0.1701, 0.8362, 0.9982], ["Ga", 0.0013, 0.0015, 0.9989], ["Ga", 0.1644, 0.3344, 0.0009], ["Ga", 0.3326, 0.6676, 0.0019], ["Ga", 0.3325, 0.1682, 0.0017], ["Ga", 0.4981, 0.4972, 0.0027], ["Ga", 0.6681, 0.8301, 0.0006], ["Ga", 0.5007, 0.0012, 0.9996], ["Ga", 0.6721, 0.3348, 0.9999], ["Ga", 0.8326, 0.6644, 0.9998], ["Ga", 0.8301, 0.164, 0.9992], ["N", 0.1669, 0.6696, 0.0139], ["N", 0.3341, 0.0007, 0.0136], ["N", 0.166, 0.1682, 0.0141], ["N", 0.3321, 0.5009, 0.0147], ["N", 0.5024, 0.8353, 0.0138], ["N", 0.503, 0.3316, 0.0143], ["N", 0.6675, 0.665, 0.0146], ["N", 0.8332, 0.9997, 0.0138], ["N", 0.666, 0.165, 0.014], ["N", 0.8362, 0.5019, 0.0142], ["N", 0.0019, 0.8329, 0.0122], ["N", 0.9953, 0.3341, 0.0126], ["Ga", 0.1658, 0.667, 0.0558], ["Ga", 0.3334, 0.9995, 0.0558], ["Ga", 0.166, 0.1666, 0.056], ["Ga", 0.3329, 0.5001, 0.0565], ["Ga", 0.5008, 0.8342, 0.056], ["Ga", 0.501, 0.3328, 0.0563], ["Ga", 0.6675, 0.6669, 0.0563], ["Ga", 0.8335, 0.0004, 0.0557], ["Ga", 0.6667, 0.1663, 0.0558], ["Ga", 0.8341, 0.5004, 0.0558], ["Ga", 0.0005, 0.8332, 0.0551], ["Ga", 0.9985, 0.3336, 0.0553], ["N", 0.0, 0.5, 0.0698], ["N", 0.1667, 0.8333, 0.0698], ["N", 0.0, 0.0, 0.0698], ["N", 0.1667, 0.3333, 0.0698], ["N", 0.3333, 0.6667, 0.0698], ["N", 0.3333, 0.1667, 0.0698], ["N", 0.5, 0.5, 0.0698], ["N", 0.6667, 0.8333, 0.0698], ["N", 0.5, 0.0, 0.0698], ["N", 0.6667, 0.3333, 0.0698], ["N", 0.8333, 0.6667, 0.0698], ["N", 0.8333, 0.1667, 0.0698], ["Ga", 0.0, 0.5, 0.112], ["Ga", 0.1667, 0.8333, 0.112], ["Ga", 0.0, 0.0, 0.112], ["Ga", 0.1667, 0.3333, 0.112], ["Ga", 0.3333, 0.6667, 0.112], ["Ga", 0.3333, 0.1667, 0.112], ["Ga", 0.5, 0.5, 0.112], ["Ga", 0.6667, 0.8333, 0.112], ["Ga", 0.5, 0.0, 0.112], ["Ga", 0.6667, 0.3333, 0.112], ["Ga", 0.8333, 0.6667, 0.112], ["Ga", 0.8333, 0.1667, 0.112], ["N", 0.1667, 0.6667, 0.1258], ["N", 0.3333, 1.0, 0.1258], ["N", 0.1667, 0.1667, 0.1258], ["N", 0.3333, 0.5, 0.1258], ["N", 0.5, 0.8333, 0.1258], ["N", 0.5, 0.3333, 0.1258], ["N", 0.6667, 0.6667, 0.1258], ["N", 0.8333, 1.0, 0.1258], ["N", 0.6667, 0.1667, 0.1258], ["N", 0.8333, 0.5, 0.1258], ["N", 0.0, 0.8333, 0.1258], ["N", 1.0, 0.3333, 0.1258], ["Ga", 0.1667, 0.6667, 0.168], ["Ga", 0.3333, 1.0, 0.168], ["Ga", 0.1667, 0.1667, 0.168], ["Ga", 0.3333, 0.5, 0.168], ["Ga", 0.5, 0.8333, 0.168], ["Ga", 0.5, 0.3333, 0.168], ["Ga", 0.6667, 0.6667, 0.168], ["Ga", 0.8333, 1.0, 0.168], ["Ga", 0.6667, 0.1667, 0.168], ["Ga", 0.8333, 0.5, 0.168], ["Ga", 0.0, 0.8333, 0.168], ["Ga", 1.0, 0.3333, 0.168], ["N", 0.0, 0.5, 0.1818], ["N", 0.1667, 0.8333, 0.1818], ["N", 0.0, 0.0, 0.1818], ["N", 0.1667, 0.3333, 0.1818], ["N", 0.3333, 0.6667, 0.1818], ["N", 0.3333, 0.1667, 0.1818], ["N", 0.5, 0.5, 0.1818], ["N", 0.6667, 0.8333, 0.1818], ["N", 0.5, 0.0, 0.1818], ["N", 0.6667, 0.3333, 0.1818], ["N", 0.8333, 0.6667, 0.1818], ["N", 0.8333, 0.1667, 0.1818], ["Ga", 0.0, 0.5, 0.2239], ["Ga", 0.1667, 0.8333, 0.2239], ["Ga", 0.0, 0.0, 0.2239], ["Ga", 0.1667, 0.3333, 0.2239], ["Ga", 0.3333, 0.6667, 0.2239], ["Ga", 0.3333, 0.1667, 0.2239], ["Ga", 0.5, 0.5, 0.2239], ["Ga", 0.6667, 0.8333, 0.2239], ["Ga", 0.5, 0.0, 0.2239], ["Ga", 0.6667, 0.3333, 0.2239], ["Ga", 0.8333, 0.6667, 0.2239], ["Ga", 0.8333, 0.1667, 0.2239], ["N", 0.1667, 0.6667, 0.2377], ["N", 0.3333, 1.0, 0.2377], ["N", 0.1667, 0.1667, 0.2377], ["N", 0.3333, 0.5, 0.2377], ["N", 0.5, 0.8333, 0.2377], ["N", 0.5, 0.3333, 0.2377], ["N", 0.6667, 0.6667, 0.2377], ["N", 0.8333, 1.0, 0.2377], ["N", 0.6667, 0.1667, 0.2377], ["N", 0.8333, 0.5, 0.2377], ["N", 0.0, 0.8333, 0.2377], ["N", 1.0, 0.3333, 0.2377], ["H", 0.3333, 1.0, 0.2597], ["H", 0.1667, 0.1667, 0.2597], ["H", 0.3333, 0.5, 0.2597], ["H", 0.5, 0.8333, 0.2597], ["H", 0.6667, 0.6667, 0.2597], ["H", 0.6667, 0.1667, 0.2597], ["H", 0.8333, 0.5, 0.2597], ["H", 0.0, 0.8333, 0.2597], ["H", 1.0, 0.3333, 0.2597], ["N", 0.2382, 0.7797, 0.8486], ["O", 0.9032, 0.0438, 0.7533], ["Ga", 0.9332, 0.5822, 0.671], ["O", 0.6901, 0.4116, 0.7442], ["Ga", 0.743, 0.8713, 0.7629], ["Ga", 0.8394, 0.5017, 0.9419], ["Ti", 0.6661, 0.1758, 0.9398], ["O", 0.7948, 0.1248, 0.9587], ["O", 0.4436, 0.9221, 0.8018], ["O", 0.2887, 0.1291, 0.6441], ["Ti", 0.316, 0.4352, 0.7294], ["Ti", 0.7859, 0.7137, 0.8213], ["N", 0.4145, 0.8304, 0.6948], ["Ga", 0.8325, 0.9829, 0.9454], ["Ti", 0.0867, 0.8233, 0.7755], ["O", 0.7796, 0.1931, 0.7514], ["Ti", 0.8703, 0.4745, 0.8639], ["Ti", 0.2347, 0.9204, 0.8716], ["N", 0.0798, 0.692, 0.6999], ["Ga", 0.6576, 0.6509, 0.9426], ["O", 0.4798, 0.2697, 0.8048], ["Ti", 0.6835, 0.2221, 0.6647], ["Ti", 0.1083, 0.5989, 0.7346], ["N", 0.5759, 0.8796, 0.7506], ["Ti", 0.4949, 0.4194, 0.8274], ["Ti", 0.2147, 0.4325, 0.7898], ["O", 0.6881, 0.5482, 0.6969], ["N", 0.0274, 0.3449, 0.7984], ["N", 0.7118, 0.3326, 0.9601], ["Ga", 0.3881, 0.7559, 0.7643], ["Ga", 0.1077, 0.8771, 0.7063], ["O", 0.3308, 0.1694, 0.9615], ["O", 0.5817, 0.6014, 0.8571], ["O", 0.9609, 0.2063, 0.698], ["O", 0.5545, 0.3598, 0.8645], ["O", 0.2113, 0.8622, 0.9575], ["O", 0.6896, 0.8222, 0.6425], ["Ti", 0.3956, 0.0636, 0.8063], ["Ga", 0.5038, 0.8242, 0.9453], ["O", 0.9829, 0.2886, 0.91], ["O", 0.3336, 0.6303, 0.645], ["O", 0.2937, 0.84, 0.7469], ["Ga", 0.875, 0.2526, 0.8224], ["N", 0.6466, 0.3432, 0.6456], ["Ti", 0.7386, 0.9606, 0.8314], ["O", 0.334, 0.4057, 0.8156], ["O", 0.3868, 0.0782, 0.8491], ["O", 0.0587, 0.6496, 0.7674], ["N", 0.0403, 0.9906, 0.6904], ["O", 0.5199, 0.0531, 0.6452], ["N", 0.5001, 0.2264, 0.9208], ["N", 0.6631, 0.8154, 0.9586], ["O", 0.8488, 0.9972, 0.9055], ["O", 0.8819, 0.1315, 0.8514], ["O", 0.6392, 0.5459, 0.8065], ["Ti", 0.9971, 0.3552, 0.6705], ["Ti", 0.3057, 0.455, 0.6649], ["Ga", 0.6475, 0.5044, 0.6591], ["N", 0.4844, 0.7845, 0.9067], ["Ti", 0.8331, 0.8481, 0.6635], ["O", 0.2803, 0.3144, 0.913], ["Ti", 0.7668, 0.3174, 0.7245], ["O", 0.2132, 0.5525, 0.9142], ["Ga", 0.9772, 0.2578, 0.7597], ["O", 0.7788, 0.3248, 0.8425], ["O", 0.162, 0.3541, 0.9622], ["O", 0.7465, 0.7186, 0.7494], ["O", 0.7783, 0.7227, 0.9045], ["N", 0.1772, 0.321, 0.7552], ["O", 0.9754, 0.4171, 0.7366], ["Ga", 0.848, 0.1522, 0.8889], ["O", 0.3331, 0.6468, 0.7981], ["O", 0.8003, 0.6332, 0.9598], ["Ti", 0.6783, 0.5519, 0.8837], ["N", 0.5044, 0.0065, 0.9566], ["N", 0.7285, 0.0868, 0.8057], ["N", 0.8431, 0.3842, 0.6874], ["O", 0.9718, 0.9941, 0.6396], ["Ga", 0.3429, 0.0051, 0.6589], ["O", 0.2669, 0.5803, 0.7463], ["Ti", 0.1759, 0.6795, 0.9392], ["N", 0.8341, 0.6655, 0.6497], ["Ti", 0.9254, 0.0393, 0.7126], ["O", 0.3364, 0.6143, 0.8567], ["N", 0.4936, 0.1147, 0.7642], ["O", 0.99, 0.0027, 0.9602], ["Ti", 0.6305, 0.5614, 0.7315], ["N", 0.04, 0.524, 0.6473], ["O", 0.1457, 0.7336, 0.9023], ["Ga", 0.5135, 0.7039, 0.8743], ["O", 0.3328, 0.6976, 0.9623], ["N", 0.1501, 0.3058, 0.6468], ["O", 0.7182, 0.8295, 0.8022], ["O", 0.0612, 0.8909, 0.744], ["O", 0.8005, 0.4738, 0.9014], ["N", 0.6713, 0.141, 0.8962], ["Ti", 0.2373, 0.6975, 0.669], ["N", 0.7581, 0.8905, 0.698], ["Ga", 0.5662, 0.8074, 0.7085], ["Ti", 0.6249, 0.0568, 0.7722], ["Ti", 0.4246, 0.9678, 0.7198], ["O", 0.2201, 0.9763, 0.7975], ["O", 0.3065, 0.0071, 0.6989], ["O", 0.8294, 0.8605, 0.8495], ["Ti", 0.5217, 0.1879, 0.8827], ["O", 0.0898, 0.9436, 0.8807], ["O", 0.0398, 0.4909, 0.8621], ["O", 0.1857, 0.4953, 0.6895], ["O", 0.6116, 0.159, 0.7042], ["Ti", 0.154, 0.3697, 0.9247], ["N", 0.5629, 0.8763, 0.8511], ["O", 0.3153, 0.3516, 0.6951], ["Ti", 0.1978, 0.6291, 0.8771], ["O", 0.8278, 0.6093, 0.8526], ["N", 0.017, 0.5551, 0.9576], ["O", 0.5617, 0.5047, 0.9149], ["Ti", 0.4198, 0.3344, 0.9358], ["O", 0.835, 0.2146, 0.6449], ["O", 0.4971, 0.6162, 0.7179], ["N", 0.3799, 0.9886, 0.8997], ["O", 0.4576, 0.4112, 0.7495], ["O", 0.4825, 0.4918, 0.6449], ["N", 0.2214, 0.8243, 0.6452], ["Ga", 0.1307, 0.1286, 0.6607], ["Ti", 0.3803, 0.7716, 0.8292], ["Ga", 0.9064, 0.8865, 0.8857], ["O", 0.9357, 0.7698, 0.8004], ["Ga", 0.5313, 0.9484, 0.8874], ["O", 0.4945, 0.4874, 0.9633], ["Ti", 0.3587, 0.0324, 0.939], ["Ga", 0.523, 0.297, 0.7647]]}, "definitions": "The barrier for holes is the channel's valence edge less the insulator's, and that for electrons is the insulator's conduction edge less the channel's. By our own rule, the glass's valence edge passes over one filled level for every 20 anions, which in oxides usually puts it 0.2 to 0.7 eV under the highest, and with nitrogen can put it further. Its conduction edge passes over up to as many empty levels that are spread over fewer than ten atoms.", "run_times": ["r²SCAN and HSE06 on the channel's crystal (4 atoms): 11 s on 16 vCPUs (Intel Xeon).", "melt, quench and vibrations of the glass with PET-MAD, 6 runs (115 atoms): 1,394 to 2,117 s each on 4 vCPUs (AMD EPYC, Intel Xeon).", "r²SCAN relaxation of the glass in the DFT code, 6 runs (115 atoms): 445 to 1,252 s each on 16 vCPUs (AMD EPYC, Intel Xeon).", "levels of the glass in the DFT code, once with HSE06 and twice with dielectric-dependent PBE0, 6 runs (115 atoms): 505 to 1,079 s each on 16 vCPUs (AMD EPYC, Intel Xeon).", "melt and quench of the insulator on the channel with PET-MAD, 10 runs (299 atoms): 1,449 to 1,948 s each on 16 vCPUs (AMD EPYC).", "r²SCAN relaxation of the stack in the DFT code, 10 runs (389 atoms): 359 to 1,301 s each on 16 vCPUs (AMD EPYC, Intel Xeon)."]}